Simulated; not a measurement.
{"property": "core-level binding energies and their shifts (XPS)", "surface": "α-cristobalite SiO₂(101) with 4.9 single silanols per nm²", "species": "What this step leaves on the surface.", "step": "First ligand exchange, on α-cristobalite SiO₂(101) with 4.9 single silanols per nm²: Sn(tBu)(NMe₂)₃ binds at O–H and loses NMe₂ as HNMe₂", "equation": "O–H* + Sn(tBu)(NMe₂)₃ → O–Sn(tBu)(NMe₂)₂* + HNMe₂", "notation": "A star marks what is bound to the surface. tBu is tert-butyl and NMe₂ is dimethylamido.", "molecules": ["Sn(tBu)(NMe₂)₃, (tert-butyl)tris(dimethylamido)tin", "HNMe₂, dimethylamine"], "structure_from": "r²SCAN+rVV10 in our DFT code relaxed it, after a search with a learned potential. In that functional the step's energy is -1.72 eV, where a negative one is downhill. That doesn't show that the step occurs, and the product may have lower forms.", "series": ["Core levels after a step on several surfaces: Sn(tBu)(NMe₂)₃ binds at X–H and loses NMe₂ as HNMe₂, changing the surface", "Core levels after a step on α-cristobalite SiO₂(101) with 4.9 single silanols per nm²: a precursor of Sn binds at O–H and loses NMe₂ as HNMe₂, changing the rest of the precursor", "Core levels after a step on α-cristobalite SiO₂(101) with 4.9 single silanols per nm²: Sn(tBu)(NMe₂)₃ binds at O–H and loses L as HL, changing which ligand L reacts"], "slab": "The slab was cut from the bulk crystal, with two sheets of tetrahedra. Its lowest layers are held at the bulk's places, and their cut bonds are capped with H. Its top was annealed with the learned potential PET-MAD-S 1.6, and r²SCAN+rVV10 then chose among several forms. Here its cell has 64 O, 32 Si, 36 H, Sn, 8 C and 2 N in all, on 1.63 nm², which makes 0.61 of the added species per nm².", "definition": "A binding energy is the energy that takes one electron out of that atom's core shell, with the other electrons relaxed and the nuclei held, as in the main line of an X-ray photoelectron spectrum (XPS). It counts from the clean face's vacuum level, with the substrate's own lines held where they are on the clean face, as spectra are aligned in practice. A measured spectrum counts from the sample's Fermi level, and so lies several eV lower, so it's the distances between the lines here, the substrate's included, that compare with one. A shift is this line less the other, so that a positive one is a higher binding energy. Its initial-state part is the change in the depth of the shell's Kohn–Sham level without a hole, and its final-state part is the rest, which is negative where the hole is better screened. Satellites, multiplets and vibrations are left out.", "method": "Plane-wave PAW DFT in VASP 6.6.1, in r²SCAN, HSE06 and PBEsol, all on that one structure, with a cutoff of 450 eV, real-space projectors, Gaussian smearing of 0.05 eV, the Γ point, and the Coulomb kernel cut off across the vacuum. The PAW files are O, Si_GW, H, Sn_d, C and N_GW. Each energy is the difference of two self-consistent total energies, with and without the hole (ΔSCF). The hole is spherical and has no spin, and the rest of the core is frozen. The runs have no spin. The electron leaves the slab. Our own classical correction turns the thin slab, with a hole in every cell, into a thick solid with one hole. It treats the hole as a charge in a layered dielectric (after Komsa and Pasquarello, Phys. Rev. Lett. 110, 095505, 2013), whose permittivity is the slab's own answer to a field in r²SCAN. With a hole the bands' fillings are held, with few or no empty bands, so VASP's warnings of too few bands and of their order are expected. The energy is minimised until a step gains under 3 meV, or for at most 16 steps (twice, if those still gain over 30), in PBEsol from the ground state's orbitals, and then in each other functional from the last one's. That aims at the state which grows out of the ground state, though where the hole pulls an empty level down, electrons can drift into it. Charges are Bader's, from critic2, and count the hole's own. They're only a rough guide to a shift, since a hole makes its atom's basin swell, and the border between two atoms of one element moves easily. So a species' gain of Bader electrons overstates what the hole draws from the slab, most of all where its atom is bonded to the surface. A bond here is a distance within about 0.4 Å of the sum of two covalent radii.", "scale": "The calculation gives only differences, so each functional is made to match one measured line of each element, which no shift depends on: Sn 3d5/2 at 484.9 eV from the Fermi level in white tin (as given by the X-Ray Data Booklet), with HSE06 made to match r²SCAN on SnMe4 gas instead; N 1s at 405.52 eV in NH3 gas (as given by Jana and Herbert, 2023); C 1s at 290.84 eV in CH4 gas (as given by Wang and Chong, 2025); O 1s at 539.9 eV in H2O gas (as given by Ozaki et al., 2016); Si 2p3/2 at 107.1 eV in SiH4 gas (our estimate from the 107.3 eV that Ozaki et al., 2016 give for Si 2p, which we take for the doublet's centre). ", "known_errors": "Our lab check was on OH, water and small molecules on oxides, half of them on TiO₂. r²SCAN missed 14 measured shifts between two lines of one element in one sample by 0.30 eV on average, or 11% of their mean size (HSE06 by 0.31 eV and PBEsol by 0.29 eV), and by 1.1 at most, and had the right sign in 14 of the 14 of 0.2 eV or more. It missed 4 distances between lines of unlike elements by 0.34 eV on average, or 0.16% (HSE06 by 0.26 eV and PBEsol by 0.53 eV), and by 0.5 at most. That met our own marks. It had no case like this one, with such a species on this sort of substrate, so these values' errors may be larger. The scale of Sn is set in a metallic crystal, and carries over to other materials less well. On such scales r²SCAN's binding energies of gases were off from measurements by -0.1 to +0.1 eV for Sn, -1.2 to -0.3 eV for Ti, -1.1 to -0.3 eV for Cr, +0.3 to +0.4 eV for Fe and +0.2 to +0.9 eV for Co (at most 0.3%), and no other element was tested. A distance between such a line and another element's has that error too, and shifts between like compounds should be surer. On the molecules by which we chose the PAW files, r²SCAN's shifts differed on average from those of all-electron PySCF, whose whole core relaxes, by 0.03 eV for Sn (1%; 5 molecules; 0.17 eV in the final-state part alone), 0.04 eV for N (1%; 8 molecules; 0.02 eV in the final-state part alone), 0.05 eV for C (1%; 10 molecules; 0.03 eV in the final-state part alone), 0.03 eV for O (2%; 8 molecules; 0.05 eV in the final-state part alone) and 0.18 eV for Si (7%; 6 molecules; 0.11 eV in the final-state part alone). In tests on a few insulators and semiconductors, a line moved by 0.03 eV on average and 0.16 at most with the holes twice as far apart, at the same coverage (21 holes, in PBEsol); by 0.03 eV on average and 0.10 at most with a thicker slab (9 holes, in PBEsol); by 0.01 eV on average and 0.08 at most with a finer k-mesh (15 holes, in PBEsol); by 0.03 eV on average and 0.13 at most with a cutoff of 600 eV and exact projectors (9 holes, in r²SCAN). Between our thin slabs of one compound, the distance of the substrate's own lines from each other varies by up to about 0.4 eV (0.7 in SrTiO₃). No shift of a surface species from a free molecule was checked against measurements, and such a one also has the error of the face's vacuum level. The lines are for this coverage, and include the field of the species in the other cells. In three PBEsol tests outside metals, a quarter of the coverage moved a line by 0.14 to 0.37 eV, or 14 to 27% of the species' change to the vacuum level. A line also depends on its structure: bonds 0.02 Å shorter moved one molecule's Hf 4f by 0.22 eV.", "substrate": {"about": "Its own lines are of a hole on one atom near the clean slab's middle, which is only 4 Å under its outermost atoms, moved by their initial-state shifts to the mean of that element's atoms there.", "binding_energy_eV": {"Si 2p3/2": {"r²SCAN": 108.64, "HSE06": 108.69, "PBEsol": 108.4}, "O 1s": {"r²SCAN": 537.97, "HSE06": 537.95, "PBEsol": 537.94}}, "electronic_permittivity_in_the_slab's_middle_in_r²SCAN": 2.2, "change_of_the_vacuum_level_from_the_clean_face's_in_r²SCAN_eV": -1.09}, "lines": [{"line": "Sn 3d5/2", "atom": "Sn1", "which_is": "Sn in C8H21N2Sn, bonded to 2 N and C, and to O of the surface", "atoms_like_it_with_itself": 1, "bond_lengths_ang": {"N": [2.06, 2.07], "C": [2.2], "surface O": [1.97]}, "height_over_the_clean_face's_outermost_heavy_atom_ang": 1.6, "binding_energy_eV": {"r²SCAN": 492.47, "HSE06": 492.58, "PBEsol": 492.29}, "shifts": [{"from": "free Sn(tBu)(NMe2)3's Sn bonded to 3 N and C", "eV": {"r²SCAN": 1.24, "HSE06": 1.28, "PBEsol": 1.2}, "initial-state_part_in_r²SCAN_eV": 1.72, "final-state_part_in_r²SCAN_eV": -0.48}], "in_r²SCAN": {"bader_charge_without_and_with_the_hole_e": [1.93, 2.12], "species'_gain_of_bader_electrons_with_the_hole": 0.17, "correction_for_the_hole's_images_already_included_eV": 2.22}}, {"line": "N 1s", "atom": "N2", "which_is": "N in C8H21N2Sn, bonded to 2 C and Sn", "atoms_like_it_with_itself": 2, "bond_lengths_ang": {"C": [1.46, 1.47], "Sn": [2.06]}, "hydrogen_bonds": ["accepted from O, 1.89 Å from the H"], "height_over_the_clean_face's_outermost_heavy_atom_ang": 1.7, "binding_energy_eV": {"r²SCAN": 404.14, "HSE06": 404.24, "PBEsol": 404.3}, "shifts": [{"from": "free Sn(tBu)(NMe2)3's N bonded to 2 C and Sn", "eV": {"r²SCAN": 0.95, "HSE06": 1.01, "PBEsol": 0.93}, "initial-state_part_in_r²SCAN_eV": 1.7, "final-state_part_in_r²SCAN_eV": -0.75}], "in_r²SCAN": {"bader_charge_without_and_with_the_hole_e": [-1.24, -1.17], "species'_gain_of_bader_electrons_with_the_hole": 0.13, "range_of_the_like_atoms'_initial-state_shifts_from_this_one_eV": [0.0, 0.24], "correction_for_the_hole's_images_already_included_eV": 2.24}}, {"line": "C 1s", "atom": "C3", "which_is": "C in C8H21N2Sn, bonded to 3 H and N", "atoms_like_it_with_itself": 4, "bond_lengths_ang": {"H": [1.09, 1.1, 1.1], "N": [1.46]}, "height_over_the_clean_face's_outermost_heavy_atom_ang": 1.9, "binding_energy_eV": {"r²SCAN": 291.39, "HSE06": 291.43, "PBEsol": 291.34}, "shifts": [{"from": "free Sn(tBu)(NMe2)3's C bonded to 3 H and N", "eV": {"r²SCAN": 0.52, "HSE06": 0.55, "PBEsol": 0.48}, "initial-state_part_in_r²SCAN_eV": 1.13, "final-state_part_in_r²SCAN_eV": -0.61}], "in_r²SCAN": {"bader_charge_without_and_with_the_hole_e": [0.35, -0.77], "species'_gain_of_bader_electrons_with_the_hole": 0.08, "range_of_the_like_atoms'_initial-state_shifts_from_this_one_eV": [-0.16, 0.36], "correction_for_the_hole's_images_already_included_eV": 2.25}}, {"line": "C 1s", "atom": "C4", "which_is": "C in C8H21N2Sn, bonded to 3 C and Sn", "atoms_like_it_with_itself": 1, "bond_lengths_ang": {"C": [1.52, 1.53, 1.53], "Sn": [2.2]}, "height_over_the_clean_face's_outermost_heavy_atom_ang": 2.2, "binding_energy_eV": {"r²SCAN": 290.75, "HSE06": 290.88, "PBEsol": 290.89}, "shifts": [{"from": "free Sn(tBu)(NMe2)3's C bonded to 3 C and Sn", "eV": {"r²SCAN": 0.73, "HSE06": 0.76, "PBEsol": 0.69}, "initial-state_part_in_r²SCAN_eV": 1.34, "final-state_part_in_r²SCAN_eV": -0.61}], "in_r²SCAN": {"bader_charge_without_and_with_the_hole_e": [-0.25, -1.12], "species'_gain_of_bader_electrons_with_the_hole": 0.11, "correction_for_the_hole's_images_already_included_eV": 2.26}}, {"line": "C 1s", "atom": "C5", "which_is": "C in C8H21N2Sn, bonded to 3 H and C", "atoms_like_it_with_itself": 3, "bond_lengths_ang": {"H": [1.09, 1.09, 1.1], "C": [1.53]}, "height_over_the_clean_face's_outermost_heavy_atom_ang": 1.7, "binding_energy_eV": {"r²SCAN": 290.56, "HSE06": 290.6, "PBEsol": 290.53}, "shifts": [{"from": "free Sn(tBu)(NMe2)3's C bonded to 3 H and C", "eV": {"r²SCAN": 0.24, "HSE06": 0.25, "PBEsol": 0.19}, "initial-state_part_in_r²SCAN_eV": 0.86, "final-state_part_in_r²SCAN_eV": -0.62}], "in_r²SCAN": {"bader_charge_without_and_with_the_hole_e": [-0.05, -1.14], "species'_gain_of_bader_electrons_with_the_hole": 0.07, "range_of_the_like_atoms'_initial-state_shifts_from_this_one_eV": [-0.01, 0.32], "correction_for_the_hole's_images_already_included_eV": 2.23}}, {"line": "O 1s", "atom": "O6", "which_is": "surface O bonded to Si, and to Sn of the species", "atoms_like_it_with_itself": 1, "bond_lengths_ang": {"Si": [1.6], "species Sn": [1.97]}, "height_over_the_clean_face's_outermost_heavy_atom_ang": -0.4, "binding_energy_eV": {"r²SCAN": 536.79, "HSE06": 536.75, "PBEsol": 536.8}, "shifts": [{"from": "the substrate's own line", "eV": {"r²SCAN": -1.18, "HSE06": -1.2, "PBEsol": -1.14}, "initial-state_part_in_r²SCAN_eV": -0.5, "final-state_part_in_r²SCAN_eV": -0.68}], "in_r²SCAN": {"bader_charge_without_and_with_the_hole_e": [-1.49, -0.85], "correction_for_the_hole's_images_already_included_eV": 2.11}}], "agreement_of_the_functionals": {"shifts_whose_sign_they_agree_on": 6, "shifts_whose_sign_they_disagree_on": 0, "their_mean_span": "0.07 eV, or 8% of the shifts' mean size"}, "clean_face's_top_atoms'_binding_energies_in_r²SCAN_eV": ["O bonded to H and Si, 0.3 Å deep: 538.52", "O bonded to 2 Si, 1.3 Å deep: 538.13", "O bonded to 2 Si, 1.9 Å deep: 538.04", "O bonded to 2 Si, 2.9 Å deep: 537.98"], "structure": {"about": "In Å, with z along the outward normal. The atoms with lines are numbered, and the rest of the species and the slab's nearest atoms follow.", "cell_ang": [[12.857, 0.0, 0.0], [-2.052, 12.692, 0.0], [0.0, 0.0, 23.0]], "atoms": ["Sn1 0.00 0.00 0.00", "N2 1.72 -1.13 0.18", "C3 1.80 2.47 0.35", "C4 -1.97 -0.75 0.60", "C5 -3.01 0.25 0.09", "O6 -0.14 0.05 -1.96", "C -2.17 -2.09 -0.09", "C -2.06 -0.91 2.12", "H -1.49 -2.86 0.28", "H -3.19 -2.43 0.09", "H -2.05 -2.02 -1.18", "H -1.92 0.04 2.64", "H -3.05 -1.29 2.38", "H -1.32 -1.62 2.50", "H -4.01 -0.16 0.25", "H -2.90 0.44 -0.98", "H -2.96 1.21 0.61", "C -0.31 2.61 1.49", "N 0.42 1.99 0.38", "H 0.13 2.39 2.47", "H -1.36 2.29 1.49", "H -0.31 3.70 1.36", "H 2.38 1.93 -0.40", "H 2.30 2.37 1.32", "H 1.80 3.53 0.08", "C 2.57 -0.88 1.34", "C 1.42 -2.56 0.07", "H 2.81 0.18 1.43", "H 3.51 -1.42 1.22", "H 2.12 -1.22 2.29", "H 2.34 -3.12 -0.07", "H 0.90 -2.95 0.96", "H 0.80 -2.75 -0.81", "Si -0.25 -0.70 -3.36", "H -0.18 2.83 -0.91", "H 2.86 -0.35 -1.11", "O 3.78 -3.27 -1.86", "O 3.57 0.25 -1.44", "O -3.09 1.06 -3.47", "O 0.33 0.31 -4.50", "O -0.64 3.51 -1.50", "O 0.59 -2.09 -3.38", "O -1.77 -1.15 -3.72", "H 4.69 -3.05 -1.62", "H -2.65 3.21 -1.65", "O -4.25 -1.28 -2.88", "O 2.28 1.71 -3.29", "O -3.59 3.14 -1.89", "O -0.55 -4.45 -2.87", "Si 3.64 0.89 -2.91", "Si -3.23 -0.50 -3.87", "O -5.81 -3.01 -1.54", "Si 0.50 -3.64 -3.81", "Si 1.12 1.72 -4.42", "Si -3.88 2.46 -3.35", "H -5.62 -3.96 -1.50", "O 1.98 -4.25 -3.55"]}, "run_times": ["the ground state of a slab in VASP, in PBEsol and then r²SCAN and then HSE06, with its answer to a field (143 atoms): 1,398 s on 16 vCPUs (AMD EPYC).", "a core hole of a slab in VASP, in PBEsol and then r²SCAN and then HSE06, 6 runs (143 atoms): 643 to 1,074 s each on 16 vCPUs (AMD EPYC, Intel Xeon)."]}